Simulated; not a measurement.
{"formula": "MnBO3", "space_group": "C2/c", "property": "effective masses", "method": {"name": "r²SCAN+U without spin–orbit coupling or phonons, as the bare bands' conductivity masses, averaged over each edge's carriers at 300 K", "program": "The DFT code and BoltzTraP2 26.3.1", "known_error": "We have no test on magnets, whose masses depend strongly on the functional and the U."}, "notes": ["A carrier's mass is the harmonic mean over directions.", "The distance to the next band is the least at one k-point, among the states within 0.1 eV of the edge.", "A density-of-states mass is that of one band with both spins which would hold as many carriers.", "The moments are held in their order, which a real crystal may have lost at 300 K. Another order, even of nearly the same energy, can halve or double a heavy mass.", "These masses can depend strongly on the U, and with the same U two codes differed by a quarter in one of our tests. Real carriers in such a crystal may hop as small polarons, which are left out.", "Coordinates of k are in the reciprocal axes of the conventional cell.", "The remaining notes are on the crystal's structure and ground state.", "In our tests on oxides, the gap in r²SCAN with a U missed measured ones by 0.5 eV on average, and was about as often too wide as too narrow.", "r²SCAN+U can choose the wrong magnetic order, or give one to a crystal that really has none."], "caution": "Some of these results are doubtful; see the notes after them.", "structure": {"cell": {"a": 8.234, "b": 4.543, "c": 5.825, "beta": 122.88}, "sites": [["Mn", "4c", 0.25, 0.25, 0], ["B", "4e", 0, 0.2352, 0.25], ["O", "4e", 0, 0.5404, 0.25], ["O", "8f", 0.1507, 0.0871, 0.2653]], "relaxed_in": "r²SCAN+U (U = 1.7 eV on Mn)", "starting_structure": "a calculated one from the Materials Project"}, "values": {"electron_mass_mₑ": 0.98, "electron_masses_by_direction_mₑ": {"at 12° from [101]": 0.64, "along b": 0.92, "at 11° from [10−1]": 2.4}, "electron_density_of_states_mass_mₑ": 1.0, "effective_density_of_conduction_states_at_300_K_per_cm3": 2.6e+19, "conduction_bottom_at": "near k = (0, 0.62, 0)", "distance_to_the_next_conduction_band_of_its_spin_eV": 1.1, "distance_to_the_conduction_bottom_of_the_other_spin_eV": 2.27, "hole_mass_mₑ": 1.8, "hole_masses_by_direction_mₑ": {"at 10° from a": 0.85, "at 10° from the normal to the ab plane": 2.6, "along b": 6.9}, "hole_density_of_states_mass_mₑ": 2.1, "effective_density_of_valence_states_at_300_K_per_cm3": 7.7e+19, "valence_top_at": "zone-boundary point k = (1, 0, 0)", "distance_to_the_next_valence_band_of_its_spin_eV": 1.06, "distance_to_the_valence_top_of_the_other_spin_eV": 1.26}, "ground_state": {"method": "r²SCAN+U", "program": "dft", "energy_above_hull_meV_per_atom": 0, "magnetic_order": "ferromagnetic"}, "notes_on_the_results": {"notes": ["The gap of these bands, 0.50 eV, is well under HSE06's, 1.97, but HSE06 can overstate the gaps of such compounds, so either may be the nearer.", "The real crystal may be a metal, without these band edges.", "The remaining notes are on the crystal's structure and ground state.", "The gap depends on the magnetic order: on the k-points of the final runs in r²SCAN+U, an order with opposed spins at +7.6 meV per Mn has a gap about 0.5 eV wider than the given order's."]}, "run_times": {"this_property": ["r²SCAN+U single point with band energies, 5 runs (10 atoms, 448 k-points, spin-polarised): from 14 s (bands at 253 k-points) to 17 s (bands at 160 k-points) on 16 vCPUs (AMD EPYC), summing to 76 s.", "BoltzTraP2, band interpolation and Boltzmann transport (10 atoms, 2 bands, 665 irreducible k-points): 13 s on 4 vCPUs (AMD EPYC).", "Together these used 21 vCPU-minutes."]}}